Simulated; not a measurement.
{"formula": "CuInS2", "space_group": "I-42d", "property": "point defect", "of": {"defect": "Cu vacancy"}, "method": {"name": "HSE06 supercell at one k-point, with the atoms held where r²SCAN left them after a search in PBEsol, and corrected for its size", "program": "VASP 6.6.1, with our DFT code for the band gap and the permittivities, and pydefect 0.10.1 for the correction", "known_error": "This sort of defect wasn't checked systematically, but donors' levels deeper than 0.1 eV were 0.3 eV from measured ones on average, and anion vacancies' 0.5 eV."}, "notes": ["A shallow level's depth isn't the hybrid's own, since the model takes its mass and permittivity from the study in r²SCAN.", "The remaining notes are on the crystal's structure and ground state.", "r²SCAN puts Cu's and Ag's filled d levels too high, so such a compound's gap is typically 0.6 to 1.1 eV too narrow, and can close."], "caution": "Some of these results are doubtful; see the notes after them.", "values": {"host_band_gap_eV": 1.19, "stable_charges": [0, -1], "transition_levels": [{"charges": "0/-1", "above_valence_band_eV": 0.07, "below_conduction_band_eV": 1.13, "kind": "shallow acceptor"}]}, "structure": {"cell": {"a": 5.522, "c": 11.131}, "sites": [["Cu", "4a", 0, 0, 0], ["In", "4b", 0, 0, 0.5], ["S", "8d", 0.2217, 0.25, 0.125]], "relaxed_in": "r²SCAN", "starting_structure": "a measured one from the Crystallography Open Database"}, "ground_state": {"method": "r²SCAN", "program": "our DFT code", "energy_above_hull_meV_per_atom": 0, "magnetic_order": "none"}, "notes_on_the_results": {"notes": ["Charges from +1 to −1 were calculated, in a supercell of 48 atoms whose images lie 10.4 Å apart. There, at one mean-value k-point, away from Γ, VASP relaxed six defect structures with PBEsol, and then, with r²SCAN, the best at each charge that the defect held. A relaxation stops, often at its first step in the second functional, once it is predicted to gain under 4 meV more in the first or 8 meV in the second, and that gain is counted. One that runs out of steps may have up to 50 meV left. The size correction (after Kumagai and Oba) uses a static permittivity of 11.0 to 11.5 by axis, from our DFT code's perturbation theory with r²SCAN. That functional gives this crystal a direct gap of only 0.36 eV, so the permittivity is a rough one, from a coarse k-mesh that avoids the points of high symmetry.", "VASP then ran HSE06 on two of the defect's structures and on the perfect cell, with the atoms held. Those are the states that were stable in r²SCAN or might become so, and the hybrid hasn't tested any other charge. The valence-band top is the perfect cell's highest level, moved by r²SCAN's step from its k-point to the true top, and the gap of 1.2 eV is HSE06's by our DFT code.", "As the Fermi level rises through the gap, the defect's charge goes from 0 to −1. (0/−1) is shallow: no deeper state of its hole was found, and a hydrogen-like model with a calculated band mass of 0.61 free-electron masses binds it by roughly 0.066 eV. No positive state was found to be stable in the gap.", "Counting from the valence-band top, the study from r²SCAN's energies, in the same gap, has (0/−1) shallow, about 0.066 eV from the valence-band top by a hydrogen-like model.", "At a charge of −1, its 4 nearest S (at first 2.31 Å away) move by under 0.05 Å on average.", "In HSE06 some of the charge is in a band at a charge of 0, so that state is left out.", "These further numbers aren't settled. A state at a charge of 0 isn't counted, since some of the charge is in a band. If it is counted, then by HSE06's own states, at 0 and −1, (0/−1) lies 0.01 eV inside the valence band. The energy of so spread a hole depends on the cell. At its one k-point, the perfect crystal's highest filled level lies 0.25 eV below the valence-band top, and the hole gains up to 0.13 eV by exchange with itself."]}, "run_times": {"this_property": ["Our DFT code, r²SCAN single point (8 atoms, 75 k-points): 6 s on 4 vCPUs (AMD EPYC).", "Our DFT code, HSE06 single point (8 atoms, 5×5×5 k-mesh): 32 s on 16 vCPUs (AMD EPYC).", "Our DFT code, r²SCAN single point with band energies (8 atoms, 147 k-points, bands at 4 k-points): 9 s on 4 vCPUs (AMD EPYC).", "Our DFT code, r²SCAN DFPT permittivity and Born charges with their ground state (8 atoms, 75 k-points): 8.7 min on 4 vCPUs (AMD EPYC).", "Our DFT code, r²SCAN DFPT Γ-point phonons with their ground state (8 atoms, 75 k-points): 4.8 min on 16 vCPUs (AMD EPYC).", "pydefect, finite-size charge corrections, 6 runs: 2 to 3 s each on 4 vCPUs, summing to 13 s.", "Its runs, timed or not, include those on the perfect crystal, and the semilocal search for the defect's structures."]}}